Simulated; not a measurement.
{"formula": "AgVF6", "space_group": "P4_2/mcm", "property": "relaxed structure and formation energy", "method": {"name": "r²SCAN", "program": "dft", "known_error": "On oxides and halides in our tests, it missed measured formation enthalpies by 0.07 eV per atom and volumes by 1% on average. Its competing phases and elements may have used any of our builds. Put on one zero, their energies agreed within 0.13 meV per atom in nine of ten, but about one magnetic run in fifty ended in another state."}, "notes": ["A learned potential took the relaxation's first steps, and DFT finished it. No distortion of lower symmetry was looked for, except any that an order of spins or orbitals brings, so the crystal may be unstable against one.", "The hull is built from a list of measured and predicted phases of these elements, in the same method. Most of those were relaxed by a learned potential and then loosely by DFT, which in a few left the potential's cell as it was.", "In our tests the cohesive energies of 22 transition metals missed by 0.4 eV per atom on average, and a compound carries its elements' errors in proportion.", "A label such as F1 counts that element's sites, in the structure's order.", "The formation energy is relative to fcc Ag, bcc V and F₂ molecules.", "r²SCAN puts Cu's and Ag's filled d levels too high, so such a compound's gap is typically 1 to 2 eV too narrow, and can close."], "caution": "Some of these results are doubtful; see the notes after them.", "values": {"formation_energy_eV_per_atom": -2.55, "energy_above_hull_meV_per_atom": 7, "cohesive_energy_eV_per_atom": 4.15, "band_gap_eV": 1.33, "gap_is_direct": true, "least_direct_gap_eV": 1.33, "density_g_per_cm3": 4.32, "volume_Å3_per_atom": 13.1, "magnetic_order": "none", "dimensions_of_bonding": 3, "is_polar": false, "nearest_neighbours_Å": {"V–F": 1.79, "Ag–F": 2.35}, "neighbours": {"Ag": "8 F (4 at 2.35 and 4 at 2.79 Å) [distorted AgF₈ triangular dodecahedron]", "V": "6 F at 1.79 Å [VF₆ octahedron]", "F1": "1 V at 1.79 Å and 2 Ag at 2.79 Å", "F2": "1 V at 1.79 Å and 1 Ag at 2.35 Å (V–F–Ag 161°)"}, "lowest_mixture_of_other_formulas": [{"formula": "AgV2F12", "space_group": "P-1", "share_of_atoms": 0.625, "formation_energy_eV_per_atom": -2.613, "structure_is_by_analogy": true}, {"formula": "Ag2VF6", "space_group": "P-1", "share_of_atoms": 0.375, "formation_energy_eV_per_atom": -2.306, "structure_is_from": "our own calculations"}], "energy_above_that_mixture_meV_per_atom": -52}, "structure": {"cell": {"a": 4.79, "c": 9.139}, "sites": [["Ag", "2b", 0, 0, 0.25], ["V", "2c", 0.5, 0.5, 0], ["F", "4i", 0.236, 0.236, 0], ["F", "8o", 0.3128, 0.3128, 0.3624]], "relaxed_in": "r²SCAN", "before_relaxation": {"source": "a guess, made by putting other elements into another crystal's structure, and relaxing or resizing it with learned potentials", "space_group": "P4_2/mcm", "cell": {"a": 4.774, "c": 9.076}, "sites": [["Ag", "2b", 0, 0, 0.25], ["V", "2c", 0.5, 0.5, 0], ["F", "4i", 0.2335, 0.2335, 0], ["F", "8o", 0.3109, 0.3109, 0.3609]]}}, "notes_on_the_results": {"notes": ["In a separate calculation of its elastic constants at 0 K, a strain lowered the structure's energy, so it came out mechanically unstable. These values are for it undistorted.", "Through its 8 F, Ag shares edges with 2 Ag, and corners with 8 V. Through its 6 F, V shares corners with 8 Ag.", "The crystal lies 7 meV per atom above another structure of this formula, one from Alexandria in space group R-3. That structure has a formation energy of −2.557 eV per atom and 13.9 Å³ per atom, and is listed with 8 atoms in its primitive cell. On its own mesh of k-points, that structure's gap is 1.2 eV in r²SCAN.", "The relaxed crystal is itself among the listed phases, one built by analogy with a form of AgTaF₆.", "No moments survive from a start with parallel spins.", "The band gap is direct, at M."]}, "run_times": {"relaxation_and_ground_state": ["The learned potential PET-OMat, first guess at the structure, which DFT may not use (16 atoms): 7 s on 4 vCPUs (Intel Xeon).", "r²SCAN single point, 2 runs (16 atoms): 9 s (192 k-points) and 10 s (75 k-points, spin-polarised) on 4 vCPUs (AMD EPYC).", "r²SCAN relaxation (16 atoms, 75 k-points, 6 steps): 9 s on 4 vCPUs (AMD EPYC).", "r²SCAN single point with band energies, 3 runs (16 atoms, 75 k-points): from 5 s (bands at 7 k-points) to 10 s (bands at 58 k-points) on 4 vCPUs (AMD EPYC), summing to 24 s.", "Together these used 3.9 vCPU-minutes."]}}